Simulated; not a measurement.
{"step": "Mo(NH)I3* → MoI3* + NH*", "face": "β-Mo₂N(001)", "about": "Part of a network of reactions for the thermal atomic layer deposition of Mo2N on itself. The slab was cut from the crystal at rev-vdW-DF2's lattice (a = 4.244, c = 7.987 Å), and is 10.3 Å thick, with its lowest 67% of atoms held and Mo and N outermost. In rev-vdW-DF2 it had the lowest surface energy of 12 endings with the film's own formula, of 8 low-index faces that aren't polar, each in its smallest cell. In rev-vdW-DF2's tests of this slab with Cl, CO and an adatom, a finer k-mesh than the energies' moved an energy of adsorption by up to 0.03 eV (1.3%), a wider cell (where the site was the same) by 0.01 eV (0.4%), and more held layers by 0.01 eV (0.6%), where the percentages are of those energies' mean size. In rev-vdW-DF2 3.5% of the bulk crystal's phonon modes are imaginary, down to 125i cm⁻¹, so it may distort, though this slab didn't. By that functional's static energies this ending would take up more N wherever the film is stable, so a lone fragment here binds to a face that would probably be partly covered. Vibrations are taken on a rigid slab, so by the reduced mass the stretch of a bond to one of its N, other than H's, can be a quarter or more too low. The film is taken to be this form of the crystal, though it may grow in another, or be amorphous.", "method": "Plane-wave PAW DFT in our DFT code. rev-vdW-DF2 made the structures and vibrations, from starts that learned potentials proposed, and r²SCAN+rVV10, optB88-vdW and RPBE are single points on those structures. optB88-vdW is close kin to rev-vdW-DF2, so their agreement shows little, and RPBE has no dispersion, so it binds large fragments too weakly. A star marks what is adsorbed. Each fragment is alone in its cell on a clean face, where a film that grows is crowded and rough. Energies are electronic, with no zero-point energy unless they say so. The slab is Mo72N36, with its lowest 72 atoms held, in a cell of 1.08 nm² by 25 Å, with a dipole correction. Its k-mesh is 2×2 shifted for structures and 3×3 shifted for energies, which are extrapolated from a Gaussian smearing of 0.2 eV. Each energy had a search for lower electronic states. rev-vdW-DF2's also tested for a magnet, and the other methods have spin only where it found one. Wavenumbers are with the slab held still, so by the reduced mass the stretch of a bond to one of its atoms is too low, by up to about half where that atom is much the lighter. Reactants and products are each at their lowest found, and apart, from runs that aren't among those timed here. Atoms count as bonded within 1.22 times the sum of their covalent radii plus 0.1 Å, and hollows of different stacking aren't told apart.", "search": "The learned potential PET-MAD began 18 scans and 40 guesses with the bonds half made, and refined the lowest, which it also tried at 24 other places. Another learned potential climbed from 32 copies of the lowest tops. DFT tried 2 of the lowest paths, and a lower one may exist. Moves between sites and conformers are taken to be faster than the step. One calculator jumped between all these structures, which is the likely cause of any warning on its trajectory's energy.", "known_errors": ["Against 15 barriers of small molecules on Ru, Rh, Ir and NiAl, derived from measurements (three are those of functionals that match molecular beams, one of them RPBE), the mean absolute error was 0.41 eV (46% of the mean size) in rev-vdW-DF2, 0.50 (55%) in r²SCAN+rVV10, 0.35 (39%) in optB88-vdW and 0.16 (18%) in RPBE. On average rev-vdW-DF2 put the 7 from the gas 0.56 eV (77%) too low, the 5 splittings on the surface 0.29 eV (31%) too low and the 3 recombinations 0.28 eV (22%) too high. In rev-vdW-DF2, 29 differences between them of over 0.2 eV (0.87 on average) were 58% off, and 86% had the right sign. So rev-vdW-DF2 missed our pass mark (0.2 eV and 25%, with differences under 50% off and 85% right in sign). RPBE met it. Trends between faces are barely tested. No measured case had a halogen, a precursor or a large ligand, or was on Mo or a silicide.", "In all 26 whole reactions that were checked against tabulated enthalpies (of metal halides, carbonyls and RuO₄), all four methods put the way from the gaseous precursor to the film too far uphill, by a mean 1.6 to 1.9 eV a molecule (47% to 57% of the mean size). Their spread doesn't show this error, and how it's shared among the steps is unknown.", "A random 162 steps were searched again on PET-MAD alone, about three times as hard and from another seed. In rev-vdW-DF2 its top was over 0.1 eV lower (about 14% of a typical barrier) in 24, and that much higher in 11. Only 10 of the lower ones were converged saddles that lead to the products, and those were at most 0.5 eV lower.", "As a test of the program alone, VASP made r²SCAN+rVV10 single points on the same structures for 1099 steps of smaller fragments without spin. Its barriers differed from our DFT code's by a mean 0.004 eV (0.6% of their mean size), and by at most 0.03."], "outcome": "On the lowest proposed path DFT couldn't converge this step's saddle, so the barrier is only an estimate, which may be too high or too low. The top is no stationary point: DFT relaxed it with its reacting coordinates held where PET-MAD's path was highest, and with springs on any other bond within the adsorbate that was about to part. ", "reaction_energy_eV": {"rev-vdW-DF2": 0.39, "r²SCAN+rVV10": 0.44, "optB88-vdW": 0.41, "RPBE": 0.65, "range": "0.26 eV, 55% of their mean size (0.05 eV without RPBE)", "signs": "agree"}, "in_rev-vdW-DF2": {"apart": {"Mo(NH)I3*": "Mo to 4 Mo; I to 1 Mo (×3); N to 1 Mo", "MoI3*": "Mo to 4 Mo and 1 N; I to 4 Mo (×2); I to 1 Mo", "NH*": "N to 4 Mo"}, "at_the_top": {"bonds_to_the_slab_Å": {"Mo1–N(s)": [2.03], "Mo1–Mo(s)": [2.48, 2.72, 3.25, 3.31], "I2–Mo(s)": [2.9, 3.12], "I3–Mo(s)": [2.92, 3.04], "I4–Mo(s)": [2.93, 3.11], "N5–Mo(s)": [2.08, 2.21, 2.5]}, "own_bonds_Å": {"Mo1–I2": 2.84, "Mo1–I3": 2.91, "Mo1–I4": 2.92, "N5–H6": 1.03}, "bader_charge_e": -1.47, "bader_charges_e": {"Mo1": 0.71, "I2": -0.4, "I3": -0.44, "I4": -0.42, "N5": -1.26, "H6": 0.35}, "work_function_eV": {"clean": 4.15, "with_it": 3.98}, "d_band_centre_of_the_bonded_atoms_when_clean_eV": -0.3, "largest_move_of_a_slab_atom_Å": 0.32, "wavenumbers_cm-1": "208i 35 43 48 54 60 76 91 94 103 139 165 226 331 492 601 722 3305", "structure_Å": "Mo1 0.00 0.00 1.58; I2 2.77 -0.28 2.16; I3 -2.85 0.01 2.18; I4 0.25 2.80 2.36; N5 -0.46 -2.58 1.00; H6 -0.43 -2.77 2.02; Mo(s) -2.26 1.32 -0.35; Mo(s) 0.78 -1.69 -0.41; N(s) -0.74 -0.16 -0.31; Mo(s) 0.81 1.52 -0.21; Mo(s) -2.16 -1.80 -0.16; Mo(s) 3.79 1.32 -0.31; Mo(s) 3.76 -1.55 -0.25; Mo(s) 0.79 4.32 -0.30; Mo(s) 0.67 -4.42 -0.24"}}, "doubts": ["Some of these results are doubtful; see the notes after them."], "notes_on_the_results": {"doubts": ["Mo(NH)I3* had the program's warning on its electronic state: density in vacuum."]}, "run_times": ["a search for a fragment's poses with the learned potential PET-MAD (114 atoms): 1,048 s on 16 vCPUs (AMD EPYC).", "a search for a step's saddles with the learned potential PET-MAD (114 atoms): 2,374 s on 16 vCPUs (Intel Xeon).", "rev-vdW-DF2 search for a saddle and its ends in our DFT code, with the learned potential PET-MAD choosing the steps, 2 runs (114 atoms): 607 to 2,016 s each on 16 vCPUs (AMD EPYC, Intel Xeon).", "rev-vdW-DF2 relaxation of a slab in our DFT code (108 atoms): 56 s on 16 vCPUs (AMD EPYC).", "rev-vdW-DF2 single point on a slab in our DFT code, with a search for lower electronic states, 3 runs (108 to 114 atoms): 35 to 1,718 s each on 16 vCPUs (AMD EPYC, Intel Xeon).", "r²SCAN+rVV10 single point on a slab in our DFT code, with a search for lower electronic states, 2 runs (108 to 114 atoms): 332 to 752 s each on 16 vCPUs (Intel Xeon).", "optB88-vdW single point on a slab in our DFT code, with a search for lower electronic states, 2 runs (108 to 114 atoms): 76 to 247 s each on 16 vCPUs (AMD EPYC, Intel Xeon).", "RPBE single point on a slab in our DFT code, with a search for lower electronic states, 2 runs (108 to 114 atoms): 54 to 180 s each on 16 vCPUs (AMD EPYC, Intel Xeon).", "searches for saddles and their ends with a learned potential, and not DFT (114 atoms): 18 s on one shared H100.", "rev-vdW-DF2 force constants of an adsorbate by finite differences in our DFT code (114 atoms): 1,041 s on 16 vCPUs (AMD EPYC)."]}